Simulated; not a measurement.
{"formula": "La2Pd4InGa", "space_group": "P-3m1", "property": "surface energy and work function", "of": {"face": "(1 0 -1 2)", "termination": "Pd, with LaPd at 0.92 Å beneath it as cut"}, "method": {"name": "r²SCAN on a slab", "program": "dft", "known_error": "In our r²SCAN tests, work functions were 0.2 eV too low on average and up to 0.7 (37 faces of 16 crystals), and five elements' mean surface energies within 21% of measurement; compounds' are untested."}, "notes": ["The surface stress is rough: in our test on one face of a metal, it went from 0.8 to 1.9 N/m with the mesh and the thickness.", "The cut parts a slightly buckled plane of atoms, and a face that ends in the whole plane can have very different values.", "The cut breaks 14.2 La–Pd (3.12 to 3.15 Å), 10.7 Pd–Pd (2.93 to 3.37 Å), 7.1 La–In (3.58 Å), 3.6 La–Ga (3.51 Å), 3.6 Pd–Ga (2.71 Å) and 3.6 Pd–In (2.73 Å) bonds per nm², for the two new faces together.", "The slab is bare and stoichiometric. A learned potential (PET-OMat) chose its cut and starting positions, from which r²SCAN relaxed it. A reconstruction may have been missed, and no other thickness was tried."], "structure": {"cell": {"a": 4.558, "c": 9.497}, "sites": [["La", "2d", "1/3", "2/3", 0.2548], ["Pd", "2d", "1/3", "2/3", 0.568], ["Pd", "2d", "1/3", "2/3", 0.9226], ["In", "1a", 0, 0, 0], ["Ga", "1b", 0, 0, 0.5]], "relaxed_in": "r²SCAN", "starting_structure": "a calculated one from the Open Quantum Materials Database", "slab": {"atoms": 32, "thickness_A": 12.1, "surface_cell": {"a": 4.56, "b": 12.35, "gamma": 90.0}}}, "values": {"surface_energy_J_per_m2": 1.03, "work_function_eV": 3.54, "tensile_surface_stress_averaged_over_directions_N_per_m": 0.7, "outer_atoms_move_out_from_slab_middle_A": {"Pd": -0.39}}, "ground_state": {"method": "r²SCAN", "program": "dft", "energy_above_hull_meV_per_atom": 29, "magnetic_order": "none"}, "run_times": {"this_property": ["The learned potential PET-OMat, first guess at the structure, which DFT may not use (8 atoms): 11 s on 4 vCPUs (AMD EPYC).", "The learned potential PET-OMat, screening and relaxations of candidate slabs, 4 runs (at most 112 atoms): from 27 s (1 face) to 3.2 min (12 faces) on 16 vCPUs, summing to 5.2 min.", "r²SCAN relaxation in a fixed cell, 4 runs (cell with vacuum): from 24 s (16 atoms, 64 k-points, 4 steps) to 3.2 min (48 atoms, 16 k-points, 5 steps) on 16 vCPUs, summing to 5.9 min.", "r²SCAN single point, 7 runs: from 36 s (16 atoms, 612 k-points) to 4.3 min (48 atoms, 36 k-points, cell with vacuum) on 16 vCPUs, summing to 11 min.", "r²SCAN single point (8 atoms, 1,008 k-points): 33 s on 4 vCPUs (Intel Xeon).", "Together these used 5.8 vCPU-hours.", "These runs were for 4 cuts of its faces together."]}}